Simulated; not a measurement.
{"formula": "Ba5Ta2O9(O2)", "space_group": "C2/c", "property": "Seebeck coefficient against doping and temperature", "of": {"carriers": "holes"}, "method": {"name": "Boltzmann equation at a constant relaxation time, on r²SCAN's bands with spin–orbit coupling", "program": "The DFT code and BoltzTraP2 26.3.1", "known_error": "In our only tests with gaps over 1 eV in r²SCAN, on three oxides and TiCoSb, whose gaps reach 2.2 eV, it fell short of all 14 measured coefficients, typically by a third. Our checks add no k-points between the lines that a note describes, so a value can occasionally be off by several times what they show, above all where many bands cross near an edge, as in a supercell."}, "notes": ["Each mass is that of one parabolic band with as many holes and the same conductivity or Seebeck coefficient.", "While one sign of carrier conducts, the coefficient depends on how the relaxation time changes with energy, and not on its length. The second set of values has scattering in proportion to the density of states, which in doped crystals missed measurements by more, nearly always falling short, and sometimes had the wrong sign.", "The highest power factor is sought among the dopings of 10¹⁷ to 10²¹ per cm³ that give the coefficient the carriers' own sign, and leave the Fermi level within 0.5 eV of the gap.", "Doping only moves the Fermi level in the static crystal's bands, which is crude at 10²¹ per cm³. Phonon drag and polarons are left out, and whether the crystal can be so doped or so heated isn't calculated.", "The remaining notes are on the crystal's structure and ground state.", "In a wide-gap oxide of Ti, V, Nb, Ta, Mo or W, the gap in r²SCAN is typically 0 to 15% below the measured edge of absorption, by our tests."], "caution": "Some of these results are doubtful; see the notes after them.", "structure": {"cell": {"a": 6.081, "b": 10.473, "c": 18.379, "beta": 91.6}, "sites": [["Ba", "4e", 0, 0.1628, 0.25], ["Ba", "8f", 0.0013, 0.4992, 0.3615], ["Ba", "8f", 0.0102, 0.1641, 0.4771], ["Ta", "8f", 0.0086, 0.1674, 0.6702], ["O", "4e", 0, 0.6859, 0.25], ["O", "8f", 0.0271, 0.0067, 0.6234], ["O", "8f", 0.1055, 0.4635, 0.5008], ["O", "8f", 0.2069, 0.2438, 0.8925], ["O", "8f", 0.2187, 0.0972, 0.757], ["O", "8f", 0.2403, 0.256, 0.3722]], "relaxed_in": "r²SCAN", "starting_structure": "a guess, made by putting other elements into another crystal's structure, and relaxing or resizing it with learned potentials"}, "values": {"net_doping_per_cm3": [1e+18, 1e+19, 1e+20, 1e+21], "seebeck_coefficient_microvolt_per_K": {"300 K": [660, 462, 263, 73], "600 K": [708, 509, 310, 107], "900 K": [727, 529, 330, 123]}, "seebeck_coefficient_with_scattering_by_density_of_states_microvolt_per_K": {"300 K": [647, 448, 249, 51], "600 K": [688, 490, 290, 83], "900 K": [709, 510, 311, 102]}, "seebeck_coefficient_by_axis_microvolt_per_K": {"best conducting": {"300 K": [662, 463, 265, 76], "600 K": [711, 512, 313, 111], "900 K": [730, 532, 333, 127]}, "second": {"300 K": [658, 460, 261, 70], "600 K": [704, 505, 306, 102], "900 K": [723, 525, 325, 118]}, "third": {"300 K": [578, 379, 183, null], "600 K": [null, null, null, null], "900 K": [null, null, null, null]}}, "conductivity_over_relaxation_time_1e18_per_ohm_m_s": {"300 K": [0.0064, 0.064, 0.64, 5.3], "600 K": [0.0049, 0.049, 0.48, 4.0], "900 K": [0.0036, 0.036, 0.35, 2.9]}, "conductivity_over_relaxation_time_by_axis_1e18_per_ohm_m_s": {"best conducting": {"300 K": [0.01, 0.1, 1.0, 8.8], "600 K": [0.0082, 0.082, 0.8, 6.7], "900 K": [0.0061, 0.06, 0.59, 4.9]}, "second": {"300 K": [0.0088, 0.088, 0.87, 7.1], "600 K": [0.0066, 0.066, 0.65, 5.2], "900 K": [0.0047, 0.047, 0.46, 3.7]}, "third": {"300 K": [1.2e-05, 0.00011, 0.00097, null], "600 K": [null, null, null, null], "900 K": [null, null, null, null]}}, "fermi_level_below_the_valence_band_top_eV": {"300 K": [-0.15, -0.09, -0.02, 0.07], "600 K": [-0.34, -0.22, -0.1, 0.05], "900 K": [-0.55, -0.37, -0.19, 0.01]}, "conductivity_mass_in_electron_masses": {"300 K": [4.4, 4.4, 4.4, 5.3], "600 K": [5.7, 5.7, 5.8, 7.1], "900 K": [7.8, 7.8, 8.0, 9.8]}, "seebeck_mass_in_electron_masses": {"300 K": [3.6, 3.6, 3.5, 2.5], "600 K": [2.6, 2.6, 2.6, 1.9], "900 K": [2.0, 2.0, 2.0, 1.6]}, "highest_power_factor_over_relaxation_time_1e10_W_per_m_K2_s": {"300 K": 5.3, "600 K": 6.5, "900 K": 5.7}, "doping_at_that_power_factor_per_cm3": {"300 K": 3e+20, "600 K": 4e+20, "900 K": 4e+20}, "seebeck_coefficient_at_that_power_factor_microvolt_per_K": {"300 K": 178, "600 K": 193, "900 K": 198}, "gap_of_these_bands_eV": 3.52}, "ground_state": {"method": "r²SCAN", "program": "dft", "energy_above_hull_meV_per_atom": 0, "magnetic_order": "none"}, "notes_on_the_results": {"notes": ["The bands have a gap of 3.52 eV, against a gap of 3.54 eV without spin–orbit coupling.", "The sums count the calculated bands' states within 1.2 eV of the band edges, with BoltzTraP2's limit on the Fermi function's argument (fd._FD_XMAX) set to 60. For the second set, our script finds the mean squared velocity at each energy in bins of 0.005 meV, on up to eight randomly shifted k-meshes.", "BoltzTraP2 interpolated the bands from 1,132 k-points that symmetry leaves distinct, and misses further points near the edges by about 1 meV. The crystal's lattice planes lie up to 18.4 Å apart, so each k-point near a band edge was put on a line of 16 across the zone, at right angles to those planes. As a check, the sums were repeated with lines of half as many, and with a Fourier series that is smoother from one line to the next, each time with other random shifts. That changes the given tables of Seebeck coefficients and conductivities by 5% or less, with a coefficient's size taken as at least 86 μV/K and at most 500. Any that it changes by over 5%, or doesn't give, is null, as is an axis's coefficient wherever its conductivity is. So is any mass or power factor that rests on one, or itself changes by over 10%, or whose best doping isn't settled.", "The values without an axis are for grains of all orientations side by side. In so low a symmetry the axes are the conductivity's principal ones, which are found anew at each doping and temperature. It can conduct under 5% as well along the third as it does at best, so the coefficient there is of little use."]}, "run_times": {"this_property": ["r²SCAN+SOC single point with band energies, 3 runs (36 atoms, 24 k-points): from 44 s (bands at 23 k-points) to 2.1 min (bands at 100 k-points) on 16 vCPUs (AMD EPYC), summing to 3.8 min.", "r²SCAN+SOC single point with band energies, 8 runs (36 atoms, 24 k-points, bands at 126 k-points): 4.0 to 7.0 min each on 16 vCPUs (Intel Xeon), summing to 48 min.", "BoltzTraP2, band interpolation and Boltzmann transport, 3 runs (36 atoms, 23 bands): from 26 s (572 irreducible k-points) to 73 s (1,132 irreducible k-points) on 4 vCPUs (AMD EPYC), summing to 2.6 min.", "Together these used 14 vCPU-hours."]}}